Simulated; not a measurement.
{"formula": "MgGe(PO4)2", "space_group": "C2/m", "property": "phonon spectrum", "method": {"name": "harmonic phonons by finite displacements in r²SCAN", "program": "The DFT code for the forces and phonopy 4.13 for the interpolation, with our own scripts for the force constants and sums", "known_error": "In our tests of r²SCAN on insulators without moments, the highest optical frequency at Γ, without any longitudinal shift, was typically 1.3% from the measured one (91 crystals) and the entropy at 298 K 1.2% (62), with nine in ten within about 6 and 4%, but one soft polar mode was 30% too low."}, "notes": ["The force constants are from frozen waves at 6 distinct wavevectors, on a superlattice that is at least 9 Å across.", "The LO–TO splitting is from Born charges and ε∞ found by perturbation theory with r²SCAN.", "The optical frequencies at Γ are without the shift of the longitudinal modes.", "On a superlattice under 10 Å across the displacements may be off by 5% or more, since it has few of the long waves on which they rest.", "The sums over the modes are given whether or not the crystal survives to each temperature, and leave out anharmonicity and thermal expansion.", "An instability between the calculated wavevectors could be missed, as could a weak one to a uniform strain.", "The Debye temperature is that of a Debye spectrum with the same mean frequency, and can lie far from the usual one, which rests on the sound waves.", "The dispersion's lines are in the reciprocal axes of the conventional cell, and run from Γ up to the wave that doubles the primitive cell. A point with * is interpolated, which is least sure for the lowest branches, and can make a real mode imaginary. At ζ = 0 the longitudinal modes have their shift for that direction. On a superlattice under 10 Å across, a low mode with * can be off by half or more, as one was in our test of HfVGe.", "Wavevectors q are in the reciprocal axes of the conventional cell.", "The remaining notes are on the crystal's structure and ground state.", "The gap in r²SCAN is typically 20 to 30% too narrow, by our tests."], "values": {"has_imaginary_modes": false, "highest_frequency_cm-1": 1286, "optical_frequencies_at_gamma_cm-1": [157, 200, 203, 204, 218, 222, 272, 280, 282, 301, 333, 357, 416, 425, 454, 459, 491, 502, 505, 557, 557, 558, 565, 675, 681, 876, 904, 937, 947, 1038, 1059, 1200, 1250], "highest_longitudinal_frequency_at_gamma_cm-1": 1286, "frequencies_at_zone_boundary_cm-1": {"q = (0, 0, 1/2)": [87, 92, 123, 136, 167, 172, 191, 227, 242, 278, 281, 317, 327, 333, 362, 390, 449, 459, 488, 488, 500, 500, 555, 556, 560, 563, 685, 712, 877, 901, 937, 948, 1038, 1072, 1259, 1272], "q = (1, 0, 0)": [107, 124, 162, 162, 200, 208, 211, 224, 251, 280, 292, 296, 313, 345, 347, 355, 380, 419, 446, 468, 530, 535, 555, 567, 586, 588, 674, 697, 883, 913, 966, 987, 1058, 1138, 1220, 1241], "q = (1, 0, 1/2)": [120, 129, 171, 175, 200, 209, 228, 242, 243, 256, 290, 294, 323, 326, 336, 352, 388, 403, 450, 498, 523, 530, 558, 567, 567, 587, 669, 706, 885, 909, 975, 976, 1064, 1134, 1219, 1242], "q = (1/2, 1/2, 0)": [123, 142, 148, 176, 208, 218, 239, 249, 275, 278, 291, 317, 337, 343, 344, 363, 390, 440, 443, 487, 511, 512, 549, 563, 567, 600, 655, 702, 906, 929, 962, 980, 1059, 1130, 1220, 1222], "q = (1/2, 1/2, 1/2)": [147, 154, 166, 180, 191, 205, 246, 262, 264, 285, 294, 310, 318, 342, 348, 358, 392, 422, 466, 492, 498, 513, 552, 558, 570, 580, 687, 687, 909, 920, 972, 978, 1050, 1111, 1223, 1236]}, "dispersion_cm-1": {"(ζ, 0, 0)": {"ζ = 0": [0, 0, 0, 157, 200, 203, 204, 218, 223, 272, 280, 282, 301, 357, 357, 425, 431, 455, 459, 491, 502, 530, 557, 558, 565, 608, 675, 681, 876, 904, 937, 973, 1038, 1140, 1235, 1250], "ζ = 1/2*": [79, 93, 135, 159, 181, 200, 208, 216, 228, 279, 286, 295, 312, 357, 357, 379, 391, 446, 463, 472, 522, 534, 544, 562, 579, 600, 660, 706, 877, 911, 960, 976, 1046, 1141, 1227, 1245], "ζ = 1": [107, 124, 162, 162, 200, 208, 211, 224, 251, 280, 292, 296, 313, 345, 347, 355, 380, 419, 446, 468, 530, 535, 555, 567, 586, 588, 674, 697, 883, 913, 966, 987, 1058, 1138, 1220, 1241]}, "(0, ζ, 0)": {"ζ = 0": [0, 0, 0, 164, 203, 204, 210, 218, 222, 278, 280, 282, 333, 357, 416, 425, 425, 454, 459, 502, 502, 505, 557, 557, 560, 565, 675, 681, 876, 937, 947, 1038, 1059, 1084, 1200, 1250], "ζ = 1/2*": [131, 154, 161, 180, 198, 214, 232, 247, 283, 293, 300, 305, 332, 337, 347, 378, 393, 412, 446, 484, 512, 517, 542, 555, 571, 602, 676, 683, 915, 928, 962, 1004, 1048, 1116, 1216, 1225], "ζ = 1": [107, 124, 162, 162, 200, 208, 211, 224, 251, 280, 292, 296, 313, 345, 347, 355, 380, 419, 446, 468, 530, 535, 555, 567, 586, 588, 674, 697, 883, 913, 966, 987, 1058, 1138, 1220, 1241]}, "(0, 0, ζ)": {"ζ = 0": [0, 0, 0, 157, 200, 203, 204, 220, 272, 280, 282, 288, 301, 337, 357, 425, 425, 459, 486, 491, 502, 506, 557, 557, 558, 565, 681, 714, 876, 904, 937, 949, 1038, 1073, 1250, 1278], "ζ = 1/4*": [56, 56, 78, 150, 186, 197, 199, 214, 251, 277, 287, 308, 315, 333, 360, 402, 443, 459, 487, 489, 501, 503, 556, 556, 559, 564, 683, 713, 876, 902, 937, 949, 1038, 1073, 1254, 1275], "ζ = 1/2": [87, 92, 123, 136, 167, 172, 191, 227, 242, 278, 281, 317, 327, 333, 362, 390, 449, 459, 488, 488, 500, 500, 555, 556, 560, 563, 685, 712, 877, 901, 937, 948, 1038, 1072, 1259, 1272]}}, "density_of_states": {"bin_width_cm-1": 100, "percent_of_modes": [1, 13, 17, 15, 10, 16, 5, 1, 1, 10, 3, 2, 6]}, "mean_frequency_cm-1": 521, "mean_frequency_by_element_cm-1": {"Mg": 280, "Ge": 279, "P": 656, "O": 548}, "debye_temperature_of_the_mean_frequency_K": 1000, "widest_gap_cm-1": 161, "branch_groups": [{"branches": 26, "range_cm-1": [0, 608], "kinetic_energy_percent": {"O": 65, "P": 13, "Mg": 11, "Ge": 11}}, {"branches": 2, "range_cm-1": [655, 714], "kinetic_energy_percent": {"O": 72, "P": 21}}, {"branches": 6, "range_cm-1": [875, 1175], "kinetic_energy_percent": {"O": 74, "P": 25}}, {"branches": 2, "range_cm-1": [1200, 1286], "kinetic_energy_percent": {"O": 60, "P": 39}}], "zero_point_energy_meV_per_atom": 97.0, "vibrational_free_energy_meV_per_atom": {"50 K": 97, "100 K": 96, "200 K": 91, "298 K": 80, "600 K": 17, "1000 K": -119}, "vibrational_entropy_J_per_K_mol_atoms": {"50 K": 0.4, "100 K": 2.3, "200 K": 7.9, "298 K": 13.3, "600 K": 26.5, "1000 K": 38.0}, "isochoric_heat_capacity_J_per_K_mol_atoms": {"50 K": 1.2, "100 K": 4.9, "200 K": 11.5, "298 K": 15.6, "600 K": 21.3, "1000 K": 23.5}, "isochoric_specific_heat_at_298_K_J_per_g_K": 0.655, "mean_on_site_force_constant_N_per_m": {"Mg": 143, "Ge": 437, "P": 1032, "O": 375}, "rms_displacement_along_one_axis_at_298_K_Å": {"Mg": 0.089, "Ge": 0.058, "P": 0.058, "O": 0.075}, "rms_displacement_along_one_axis_at_0_K_Å": {"Mg": 0.056, "Ge": 0.033, "P": 0.037, "O": 0.053}, "rms_displacement_by_axis_at_298_K_Å": {"Mg": {"a": 0.076, "b": 0.108, "c": 0.08}, "Ge": {"a": 0.056, "b": 0.059, "c": 0.06}, "P": {"a": 0.057, "b": 0.054, "c": 0.062}, "O": {"a": 0.075, "b": 0.074, "c": 0.075}}}, "structure": {"cell": {"a": 7.677, "b": 5.141, "c": 6.363, "beta": 91.11}, "sites": [["Mg", "2a", 0, 0, 0], ["Ge", "2c", 0, 0, 0.5], ["P", "4i", 0.3489, 0, 0.2656], ["O", "4i", 0.2349, 0, 0.4608], ["O", "4i", 0.2527, 0, 0.0609], ["O", "8j", 0.0312, 0.2522, 0.7204]], "relaxed_in": "r²SCAN", "starting_structure": "a calculated one, made by putting other elements into a structure from the Materials Project or the Crystallography Open Database and relaxing it with the learned potential PET-OMat"}, "ground_state": {"method": "r²SCAN", "program": "dft", "energy_above_hull_meV_per_atom": 29, "magnetic_order": "none"}, "notes_on_the_results": {"notes": ["The zone's boundary is listed only where a wave doubles the cell. The softest mode there has 43% of its kinetic energy on O, 33% on Ge and 23% on P."]}, "run_times": {"this_property": ["r²SCAN single point, 27 runs (12 atoms, 128 k-points): 13 to 19 s each on 4 vCPUs, summing to 7.7 min.", "r²SCAN single point, 74 runs (24 atoms, 64 k-points): 6 to 16 s each on 16 vCPUs (AMD EPYC), summing to 12 min.", "r²SCAN DFPT permittivity and Born charges with their ground state (12 atoms, 75 k-points, further k-points of its own for the field's response): 10 s on 16 vCPUs (AMD EPYC).", "phonopy, phonon spectrum and thermal properties from given force constants (12 atoms): 10 s on 4 vCPUs (Intel Xeon).", "phonopy, phonon density of states from given force constants (12 atoms): 5 s on 4 vCPUs (Intel Xeon).", "phonopy, phonon dispersion from given force constants (12 atoms): 1 s on 4 vCPUs (Intel Xeon).", "Together these used 3.8 vCPU-hours."]}}